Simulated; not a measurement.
{"formula": "TbErAg2Se4", "space_group": "Cmm2", "property": "point defect", "of": {"defect": "Sr on Ag's site"}, "method": {"name": "HSE06 supercell at one k-point, with the atoms held where r²SCAN left them after a search in PBEsol, and corrected for its size", "program": "VASP 6.6.1, with our DFT code for the band gap and the permittivities, and pydefect 0.10.1 for the correction"}, "notes": ["Charges from +1 to −1 were calculated, in a supercell of 48 atoms whose images lie 9.6 Å apart. There, at one mean-value k-point, away from Γ, VASP relaxed seven defect structures with PBEsol, and then, with r²SCAN, the best at each charge that the defect held. A relaxation stops, often at its first step in the second functional, once it is predicted to gain under 4 meV more in the first or 8 meV in the second, and that gain is counted. One that runs out of steps may have up to 50 meV left. The size correction (after Kumagai and Oba) uses a static permittivity of 17.3 to 17.9 by axis.", "Only the nearest neighbours are listed, so longer bonds may be left out.", "A shallow level's depth isn't the hybrid's own, since the model takes its mass and permittivity from the study in r²SCAN.", "The remaining notes are on the crystal's structure and ground state.", "Tb and Er are calculated as trivalent, with their 4f electrons held in the core, so those moments and levels are left out. Their PAW files are pslibrary's, regenerated with an added f projector that was set by agreement with VASP.", "r²SCAN puts Cu's and Ag's filled d levels too high, so such a compound's gap is typically 0.6 to 1.1 eV too narrow, and can close."], "caution": "Some of these results are doubtful; see the notes after them.", "structure": {"cell": {"a": 9.553, "b": 9.552, "c": 4.262}, "sites": [["Ag", "4c", 0.25, 0.25, 0], ["Tb", "2a", 0, 0, 0.2108], ["Er", "2b", 0, 0.5, 0.7845], ["Se", "4d", 0.204, 0, 0.7191], ["Se", "4e", 0, 0.3005, 0.2757]], "relaxed_in": "r²SCAN", "starting_structure": "a calculated one from the Open Quantum Materials Database"}, "values": {"host_band_gap_eV": 1.82, "stable_charges": [1, 0], "transition_levels": [{"charges": "+1/0", "above_valence_band_eV": 1.8, "below_conduction_band_eV": 0.02, "kind": "shallow donor"}]}, "ground_state": {"method": "r²SCAN", "program": "our DFT code", "energy_above_hull_meV_per_atom": 0, "magnetic_order_without_4f_moments": "none"}, "notes_on_the_results": {"notes": ["VASP then ran HSE06 on two of the defect's structures and on the perfect cell, with the atoms held. Those are the states that were stable in r²SCAN or might become so, and the hybrid hasn't tested any other charge. The valence-band top is the perfect cell's highest level, moved by r²SCAN's step from its k-point to the true top, and the gap of 1.8 eV is HSE06's by our DFT code. The 4f electrons of Tb and Er are held in the core, so any band edge, level or trapping that they would bring is left out.", "As the Fermi level rises through the gap, the defect's charge goes from +1 to 0. (+1/0) is shallow: no deeper state of its electron was found, and a hydrogen-like model with a calculated band mass of 0.42 free-electron masses binds it by roughly 0.018 eV. No negative state was found to be stable in the gap.", "Counting from the valence-band top, the study from r²SCAN's energies, in the same gap, has (+1/0) shallow, about 0.018 eV from the conduction-band bottom by a hydrogen-like model.", "At a charge of +1, it has 6 Se at 2.85 to 3.18 Å, where Ag had 4 Se at 2.71 Å, and lies 0.8 Å off the site.", "At a charge of −1 the extra electrons spread widely from each of the search's usual starting structures that settled in PBEsol, whose conduction band lies too low. So two distorted starting structures were relaxed again at a k-point where that band lies 0.48 eV higher. None gave a settled structure with those electrons localised in the gap. A DX centre isn't ruled out."], "on_the_method": {"known_error": "Twenty donors' levels were 0.13 eV from measured ones on average, but the eight deeper than 0.1 eV were 0.3 off and the worst 1.2."}}, "run_times": {"this_property": ["Our DFT code, r²SCAN single point (8 atoms, 48 k-points): 22 s on 4 vCPUs (Intel Xeon).", "Our DFT code, HSE06 single point with band energies (8 atoms, 105 k-points, bands at 3 k-points): 94 s on 16 vCPUs (AMD EPYC).", "Our DFT code, r²SCAN single point with band energies (8 atoms, 108 k-points, bands at 4 k-points): 29 s on 4 vCPUs (Intel Xeon).", "Our DFT code, r²SCAN DFPT Γ-point phonons, permittivity and Born charges with their ground state (8 atoms, 128 k-points, 1,024-point k-mesh for the field's response in a reduced basis): 8.3 min on 16 vCPUs (Intel Xeon).", "pydefect, finite-size charge corrections, 7 runs: 2 s each on 4 vCPUs, summing to 14 s.", "Its runs, timed or not, include those on the perfect crystal, and the semilocal search for the defect's structures."]}}